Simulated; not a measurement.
{"formula": "LaScS3", "space_group": "Pnma", "property": "Seebeck coefficient against doping and temperature", "of": {"carriers": "electrons"}, "method": {"name": "Boltzmann equation at a constant relaxation time, on HSE06's bands with spin–orbit coupling, as our own script fitted them to its levels and r²SCAN's", "program": "The DFT code and BoltzTraP2 26.3.1", "known_error": "In our only tests with gaps over 1 eV in r²SCAN, on three oxides and TiCoSb, whose gaps reach 2.2 eV, it fell short of all 14 measured coefficients, typically by a third."}, "notes": ["BoltzTraP2 interpolated the bands from 134 k-points that symmetry leaves distinct, and misses further points near the edges by about 3 meV.", "Each mass is that of one parabolic band with as many electrons and the same conductivity or Seebeck coefficient.", "The values without an axis are for grains of all orientations side by side.", "While one sign of carrier conducts, the coefficient depends on how the relaxation time changes with energy, and not on its length. The second set of values has scattering in proportion to the density of states, which in doped crystals missed measurements by more, nearly always falling short, and sometimes had the wrong sign.", "Doping only moves the Fermi level in the static crystal's bands, which is crude at 10²¹ per cm³. Phonon drag and polarons are left out, and whether the crystal can be so doped or so heated isn't calculated.", "The remaining notes are on the crystal's structure and ground state.", "The gap in r²SCAN is typically 20 to 30% too narrow, by our tests."], "caution": "Some of these results are doubtful; see the notes after them.", "structure": {"cell": {"a": 7.205, "b": 9.639, "c": 6.588}, "sites": [["La", "4c", 0.0929, 0.25, 0.4677], ["Sc", "4a", 0, 0, 0], ["S", "4c", 0.468, 0.25, 0.6172], ["S", "8d", 0.1897, 0.558, 0.6825]], "relaxed_in": "r²SCAN", "starting_structure": "a calculated one from the Materials Project"}, "values": {"net_doping_per_cm3": [1e+18, 1e+19, 1e+20, 1e+21], "seebeck_coefficient_microvolt_per_K": {"300 K": [-570, -377, -215, -101], "600 K": [-722, -524, -332, -160], "900 K": [-778, -580, -383, -194]}, "seebeck_coefficient_with_scattering_by_density_of_states_microvolt_per_K": {"300 K": [-447, -252, -89, -33], "600 K": [-590, -393, -207, -82], "900 K": [-677, -479, -286, -125]}, "seebeck_coefficient_by_axis_microvolt_per_K": {"a": {"300 K": [-549, -357, -206, -122], "600 K": [-733, -536, -346, -177], "900 K": [-791, -592, -396, -204]}, "b": {"300 K": [-578, -384, -214, -83], "600 K": [-704, -506, -312, -135], "900 K": [-752, -554, -357, -165]}, "c": {"300 K": [-592, -398, -231, -98], "600 K": [-734, -536, -342, -169], "900 K": [-795, -597, -400, -212]}}, "conductivity_over_relaxation_time_1e18_per_ohm_m_s": {"300 K": [0.023, 0.23, 2.1, 18], "600 K": [0.018, 0.18, 1.8, 16], "900 K": [0.015, 0.15, 1.5, 14]}, "conductivity_over_relaxation_time_by_axis_1e18_per_ohm_m_s": {"a": {"300 K": [0.026, 0.26, 2.2, 19], "600 K": [0.02, 0.2, 2.0, 19], "900 K": [0.018, 0.18, 1.8, 17]}, "b": {"300 K": [0.029, 0.28, 2.7, 21], "600 K": [0.021, 0.21, 2.1, 17], "900 K": [0.016, 0.16, 1.6, 13]}, "c": {"300 K": [0.015, 0.15, 1.5, 13], "600 K": [0.013, 0.13, 1.3, 12], "900 K": [0.012, 0.12, 1.2, 11]}}, "fermi_level_above_the_conduction_band_bottom_eV": {"300 K": [-0.09, -0.03, 0.04, 0.15], "600 K": [-0.27, -0.15, -0.03, 0.11], "900 K": [-0.49, -0.31, -0.13, 0.07]}, "conductivity_mass_in_electron_masses": {"300 K": [1.2, 1.2, 1.3, 1.6], "600 K": [1.5, 1.5, 1.6, 1.8], "900 K": [1.9, 1.9, 1.9, 2.0]}, "seebeck_mass_in_electron_masses": {"300 K": [1.8, 1.9, 2.4, 3.6], "600 K": [2.9, 2.9, 3.0, 3.4], "900 K": [3.0, 3.0, 3.0, 3.0]}, "highest_power_factor_over_relaxation_time_1e10_W_per_m_K2_s": {"300 K": 18, "600 K": 41, "900 K": 52}, "doping_at_that_power_factor_per_cm3": {"300 K": 1e+21, "600 K": 1e+21, "900 K": 1e+21}, "seebeck_coefficient_at_that_power_factor_microvolt_per_K": {"300 K": -101, "600 K": -160, "900 K": -194}, "gap_of_these_bands_eV": 2.77}, "ground_state": {"method": "r²SCAN", "program": "dft", "energy_above_hull_meV_per_atom": 0, "magnetic_order": "none"}, "notes_on_the_results": {"notes": ["The bands are r²SCAN's, corrected by a fit to HSE06's own levels at 47 k-points. Near the edges the fit misses a point that is left out of it by about 11 meV, on average.", "The bands have a gap of 2.77 eV, against a gap of 2.05 eV in r²SCAN with spin–orbit coupling. HSE06 places f bands only roughly, so these results would be unreliable if the narrow f bands of La lay near a band edge, which this calculation doesn't tell.", "Within 0.3 eV of their bottom, the conduction bands have minima at Γ (one valley), at Γ (one valley, 0.06 eV higher) and at the zone-boundary point k = (0.5, 0, 0.5) (one valley, 0.14 eV higher). Here k is in the reciprocal axes of the conventional cell. Near the conduction band's bottom the fit misses one of HSE06's own levels by 50 meV, so a valley there may be only the fit's, and the electrons' masses and coefficients may be well off. Valleys with a barrier of under 15 meV between them count as one.", "The highest power factor is sought among the dopings of 10¹⁷ to 10²¹ per cm³ that give the coefficient the carriers' own sign, and leave the Fermi level within 0.5 eV of the gap. At 300, 600 and 900 K it is still rising at one of those limits."]}, "run_times": {"this_property": ["r²SCAN+SOC single point with band energies, 7 runs (20 atoms, 24 k-points): from 18 s (bands at 5 k-points) to 44 s (bands at 42 k-points) on 16 vCPUs (AMD EPYC), summing to 3.6 min.", "Gaussian-process model of a hybrid's correction to the bands, 4 runs: 1 to 3 s each on 4 vCPUs (AMD EPYC), summing to 9 s.", "HSE06+SOC single point with band energies, 3 runs (20 atoms, 8 k-points, light settings): from 1.7 min (bands at 12 k-points) to 2.0 min (bands at 18 k-points) on 32 vCPUs (AMD EPYC), summing to 5.6 min.", "BoltzTraP2, band interpolation and Boltzmann transport (20 atoms, 21 bands, 134 irreducible k-points): 5 s on 4 vCPUs (AMD EPYC).", "BoltzTraP2, band interpolation and search for valleys (20 atoms, 21 bands, 134 irreducible k-points): 3 s on 4 vCPUs (AMD EPYC).", "Together these used 4.0 vCPU-hours."]}}